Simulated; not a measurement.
{"formula": "La2MgCBi", "space_group": "P4/mmm", "property": "plasma frequency and Fermi velocity", "method": {"name": "r²SCAN+rVV10", "program": "The DFT code and BoltzTraP2 26.3.1", "known_error": "In our tests on 28 metals, its plasma frequencies missed the measured ones by 13% in the median and were mostly too high, most of all in the magnets Fe and FeSn, at 1.7 and 2.6 times the measured."}, "notes": ["BoltzTraP2 interpolated the bands from 165 irreducible k-points. The sums over the Fermi surface are at 300 K, without spin–orbit coupling. The plasma frequency is Drude's, unscreened. All electrons are taken to have one mean free path λ, which isn't calculated. Correlations that make electrons heavier are left out."], "values": {"plasma_frequency_eV": 3.44, "rms_fermi_velocity_1e5_m_per_s": 5.6, "resistivity_times_mean_free_path_1e-16_ohm_m2": 23.6, "lowest_plasma_frequency_eV": 3.1, "highest_plasma_frequency_eV": 4.04, "resistivity_times_mean_free_path_along_best_axis_1e-16_ohm_m2": 18.3, "resistivity_times_mean_free_path_along_worst_axis_1e-16_ohm_m2": 27.6}, "structure": {"cell": {"a": 5.324, "c": 4.443}, "sites": [["La", "2e", 0, 0.5, 0.5], ["Mg", "1a", 0, 0, 0], ["C", "1b", 0, 0, 0.5], ["Bi", "1c", 0.5, 0.5, 0]], "relaxed_in": "r²SCAN+rVV10", "starting_structure": "a calculated one from the Alexandria database"}, "ground_state": {"method": "r²SCAN+rVV10", "program": "dft", "energy_above_hull_meV_per_atom": 95, "magnetic_order": "none"}, "notes_on_the_results": {"notes": ["The plasma frequency is 3.10 eV in the ab plane and 4.04 along c, with a root mean square of 3.44. On their own k-mesh, these sums have 0.37 states per eV and atom at the Fermi level.", "The resistivity times λ is 27.6 × 10⁻¹⁶ Ω m² in the ab plane and 18.3 along c, with a harmonic mean of 23.6."]}, "run_times": {"this_property": ["r²SCAN+rVV10 single point with band energies, 2 runs (5 atoms, 360 k-points): 13 s (bands at 70 k-points) and 13 s (bands at 165 k-points) on 4 vCPUs.", "r²SCAN+rVV10 single point with band energies (5 atoms, 360 k-points, bands at 320 k-points): 8 s on 16 vCPUs (AMD EPYC).", "BoltzTraP2, band interpolation and Boltzmann transport, 2 runs (5 atoms, 5 bands): 5 s (70 irreducible k-points) and 5 s (165 irreducible k-points) on 4 vCPUs (Intel Xeon).", "Together these used 4.5 vCPU-minutes."]}}